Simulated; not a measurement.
{"formula": "Au8Ga", "space_group": "Immm", "property": "optical response and colour of a metal", "method": {"name": "r²SCAN", "program": "dft", "known_error": "In our tests on 21 metals, its reflectance near 633 nm missed the measured one by 4 percentage points in the median, but by 19 to 28 in copper, TiN and AuAl₂, and in an earlier test by 38 in VN."}, "notes": ["The spectrum is that of independent particles, without local fields or spin–orbit coupling. The free electrons' damping isn't calculated, but taken as 0.1 eV. The transitions between bands are smeared by 0.1 eV, and their lifetimes, which would smooth peaks and dips, are left out.", "A reflectance is a flat surface's at normal incidence, and the colour is that of its mirror reflection in daylight. They and ε are means over polarisations. The film is free-standing and has that mean ε, and the sunlight is AM1.5G. The sphere is far smaller than the wavelength, and a value for a range is a mean over photon energy.", "r²SCAN puts the filled d bands of Au too high, so any transitions from them begin too low, in a true metal by some tenths of an eV.", "The lowest plasmon is taken as the first energy at which ε₁ rises through zero with an ε₂ under 2, or under 5 if that zero is sharp."], "structure": {"cell": {"a": 4.083, "b": 8.696, "c": 8.794}, "sites": [["Au", "4g", 0, 0.3302, 0], ["Au", "4i", 0, 0, 0.3311], ["Au", "8l", 0, 0.3367, 0.3369], ["Ga", "2a", 0, 0, 0]], "relaxed_in": "r²SCAN", "starting_structure": "a calculated one from the Alexandria database"}, "values": {"unscreened_plasma_energy_of_free_electrons_eV": 7.1, "least_unscreened_plasma_energy_over_polarisations_eV": 6.88, "polarisation_of_plasmon_and_onset": "none, as they are those of the mean ε", "lowest_plasmon_eV": null, "interband_onset_eV": null, "reflectance_percent": {"450 nm": 47, "550 nm": 63, "633 nm": 82, "650 nm": 83}, "permittivity_at_633_nm": {"ε1": -13, "ε2": 5.7}, "interband_ε2": {"0.5 eV": 141, "0.75 eV": 47, "1 eV": 20, "1.25 eV": 11, "1.5 eV": 8.1, "2 eV": 4.9, "3 eV": 8.4, "5 eV": 5.0}, "plasmonic_quality_−ε1/ε2_at_633_nm": 2.3, "colour_CIELAB": {"L*": 85, "a*": 8, "b*": 17, "C*": 19}, "sunlight_absorbed_by_an_opaque_piece_percent": 22, "daylight_through_a_10_nm_film_percent": 48, "width_of_hyperbolic_range_eV": 0.0, "absorption_of_a_small_sphere_in_water_um2_per_um3": {"400 to 700 nm": 28, "700 to 1350 nm": 1.7}, "mean_interband_ε2_from_800_to_2500_nm": 35}, "ground_state": {"method": "r²SCAN", "program": "dft", "energy_above_hull_meV_per_atom": 35, "magnetic_order": "none"}, "notes_on_the_results": {"notes": ["The free electrons' plasma energy is 7.10 eV (7.4 along a, 6.9 along b and 7.0 along c). The mean ε₁ first rises through zero at 4.92 eV, but with an ε₂ of 5.0 that is too damped to count as a plasmon. With such a loss a zero counts only if its width is under a fifth of its energy, and this one's width is more than that energy. The mean ε has no plasmon up to 23 eV.", "Up to 8 eV, the mean ε₂ of the transitions between bands has a local peak of 8.6 at 3.1 eV. It is already over 1 at 0.3 eV, the lowest energy that is looked at, so no onset is given.", "The absorption of a small sphere of it in water has no strong, clear peak between 0.5 and 5 eV, but rises to 70 μm² per μm³ by 5 eV. The sphere's plasmon needs ε₁ near −3.5 and a small ε₂.", "From 4.84 eV to 5.10 eV, ε₁ is negative for one polarisation and positive for another, and that is the widest of several such stretches. But to count as hyperbolic it has to be larger in size than ε₂ in both, and no such range is 0.05 eV wide. Within that stretch it comes nearest at 4.91 eV, where ε is 0.23 + 4.9i along a, −0.23 + 5.1i along b and −0.06 + 5.0i along c.", "The remaining notes are on the crystal's structure and ground state.", "The crystal's relaxation began in space group C2/m with 9 atoms in the primitive cell, and ended within 0.03 Å of the higher symmetry of space group Immm."]}, "run_times": {"this_property": ["r²SCAN single point with independent-particle optics (9 atoms, 375 k-points, 132 bands, k·p interpolation between the k-points): 2.9 min on 4 vCPUs (AMD EPYC)."]}}